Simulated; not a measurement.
{"formula": "ZrFe2", "space_group": "P6_3/mmc", "property": "orbital make-up of the electronic states", "method": {"name": "r²SCAN, with Löwdin's projections of the states", "program": "our DFT code", "known_error": "In our tests on 61 crystals, our DFT code and VASP agreed within 0.05 eV on a centre and 1 point on a share nine times in ten, but another choice of orbitals often changes a share by 10 to 60% of itself, and typically moves a centre by 0.1 eV, or by 0.3 for an early metal's d and 0.7 for a metal's p."}, "notes": ["Our DFT code projects the states on free atoms' orbitals, made orthogonal by Löwdin's method, and our own script averages over energy, so counts and shares are approximate.", "A shell's centre is the mean energy of the middle 80% of its filled states, over all its element's atoms, and its marks are the means around their 10% and 90% points. Its count includes its share of the bonds, so a formally empty shell has one too.", "Energies are from the Fermi level, and states are counted down to −12 eV, or −17 for Zr 4d. A shell may have gaps between its marks, so its centre is a mean and needn't be a level. Weight in a distant band can pull a mark far out, and the centre too.", "Densities of states are of both spins, and are converged to about 5%, except beside narrow peaks and in dips. Those at the Fermi level are averaged over about 0.1 eV, so beside a steep edge they take in its tail.", "The rest of the states lies in shells that aren't named, such as most elements' outer s, or in no orbital, as between the atoms. Most metals' empty p shells aren't projected on, so their neighbours' counts and shares take in part of that weight.", "The remaining notes are on the crystal's structure and ground state.", "A crystal with this formula and space group has been made, but this one began from another, predicted structure, and needn't have the same arrangement of atoms.", "r²SCAN can give a metal moments that are too large, or that the real one lacks, and can choose the wrong order."], "structure": {"cell": {"a": 5.036, "c": 8.194}, "sites": [["Zr", "4f", "1/3", "2/3", 0.061], ["Fe", "2a", 0, 0, 0], ["Fe", "6h", 0.8329, 0.6658, 0.25]], "relaxed_in": "r²SCAN", "starting_structure": "a calculated one from the Alexandria database"}, "values": {"filled_shells": {"Zr 4d": {"electrons_per_atom": 3.2, "centre_eV": -2.28, "lower_mark_eV": -4.4, "upper_mark_eV": -0.8}, "Fe 3d": {"electrons_per_atom": 6.7, "centre_eV": -2.57, "lower_mark_eV": -4.2, "upper_mark_eV": -1.0}}, "states_at_the_fermi_level_per_eV_per_atom": 0.57, "mean_states_per_eV_per_atom_in_ranges_from_the_fermi_level": {"−1.5 to 0 eV": 1.15, "−0.3 to 0 eV": 0.43, "0 to 0.3 eV": 0.62, "0 to 1.5 eV": 1.02}, "shares_at_the_fermi_level_percent": {"Fe 3d": 48, "Zr 4d": 32, "the rest": 19}, "states_at_the_fermi_level_per_eV_per_atom_of_its_element": {"Zr 4d": 0.55, "Fe 3d": 0.41}}, "ground_state": {"method": "r²SCAN", "program": "our DFT code", "energy_above_hull_meV_per_atom": 0, "magnetic_order": "ferrimagnetic"}, "notes_on_the_results": {"notes": ["Within 1.5 eV of the Fermi level the density of states, per eV and atom and averaged over about 0.1 eV, is highest (1.97) at −1.15 eV. It stays above half of that from −2.12 to −0.73 eV, which reaches beyond those 1.5 eV. Within 1.5 eV of the Fermi level it is lowest (0.32) at −0.35 eV."]}, "run_times": {"this_property": ["Our DFT code, r²SCAN single point with density of states (12 atoms, 320 k-points, 1,800-point k-mesh for the density of states, spin-polarised): 46 s on 16 vCPUs (Intel Xeon)."]}}